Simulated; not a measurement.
{"material": "amorphous SiO₂/largely crystalline HfO₂ with an oxide layer of 75% Ta and 25% Al", "family": "dipole layers between amorphous silica and largely crystalline hafnia", "design": {"dopant": "Al", "codopant": "Ta", "share": 75}, "added_cations_1e14_per_cm2": {"Al": 1.81, "Ta": 5.44}, "method": "Learned potentials made this structure. NEP89 quenched the two films, and PET-MAD relaxed them, and then, with every mass set to 25 u, melted the middle of the stack at 5000 K, held it at 3200 K for 4.5 ps, cooled it to 1400 K in 9 ps and then to 100 K, and relaxed it. r²SCAN at 500 eV (PAW, Γ point, dipole correction) then relaxed it for up to 12 steps, towards 0.12 eV/Å. Atoms tagged 0 stayed where the potentials put them, and those tagged 2 moved as one body. The undoped stacks' and crystalline oxides' values were calculated beforehand in the DFT code, with the same PAW files. A threshold shift is the vacuum step of a blank, which is the same stack with a layer of HfO₂, less this stack's.", "check_against_measurements": "This method missed its check: for six elements, differences between mean shifts were 0.32 V off, where 0.25 was allowed and predicting no change gives 0.44. That supports a large change's direction, and not its size. The other quantities are unchecked. Measured with Al alone, in other stacks: +40 mV for each 10¹⁴/cm² (Suarez-Segovia et al., IEEE Electron Device Letters), and +0.12 V for 0.56 nm of its oxide (Zheng et al., IEEE Transactions on Electron Devices, 2022).", "limits": "There is no silicon channel, gate metal or fixed charge, and the layer was put at the interface by hand. The potentials have no explicit long-range electrostatics. PET-MAD's energies favour large dipoles more than r²SCAN's do, so it probably exaggerates differences between layers. The slab's free faces can set its gap. The melt's height is fixed by an assumed volume for each oxide, which the added thickness mostly repeats.", "note": "This is one small glass. Its step scatters from glass to glass by 0.6 to 1.2 V, depending on the layer, so only the mean of many is a prediction. A state's shares are as the DFT code divides it among the atoms, and another division would give other shares.", "zero_of_the_shifts": "The blank only adds HfO₂ to HfO₂, which should shift nothing, yet its vacuum step lies 0.26 ± 0.05 V from that of the stack with no layer, for an unknown cause. So the zero of these shifts is unsure by about that much, and those from the blank were mostly more negative than the measured ones.", "threshold_shift_of_all_cells_V": {"mean": 0.017, "standard_error": 0.079, "cells": 126, "mean_from_the_stack_with_no_layer": 0.278}, "r2SCAN": {"vacuum_step_hafnia_less_silica_eV": 0.423, "slab_gap_eV": 3.255, "highest_filled_state_shares": {"Si": 0.02, "O": 0.95, "Hf": 0.01, "Ta": 0.01, "Al": 0.01}, "lowest_empty_state_shares": {"Si": 0.42, "O": 0.56, "Hf": 0.0, "Ta": 0.03, "Al": 0.0}, "threshold_shift_V": -2.207, "largest_force_left_eV_per_angstrom": 0.112, "dopants": {"Al": {"effective_coordination_number": 4.44, "oxygen_bond_angstrom": 1.815, "share_of_its_oxygens_on_Si": 0.33, "share_of_its_oxygens_on_Hf": 0.56}, "Ta": {"effective_coordination_number": 4.97, "oxygen_bond_angstrom": 1.939, "share_of_its_oxygens_on_Si": 0.4, "share_of_its_oxygens_on_Hf": 0.36}}, "Si_O_Si_bridges": 41, "oxygens_on_one_Si": 13, "O_O_bonds": 0}, "structure_from_the_learned_potentials": {"cell_angstrom": [10.5, 10.5, 30.0], "elements": "Si Si Si O O Si O Si O O O O O Si O Si O Si O O O Si O O Si O O O O O Si Si Si O Si Si O Si O O O O Si O Si O O O O O Si Si O O O Si Si O O O Si O O Si O O O O O O O O O O Hf O Hf Hf Hf O O Hf O O O O O O Hf Hf O Hf Hf O O Hf Hf O O Hf Hf Hf O O O Hf O Hf O Hf Hf O O O O O Hf O O Hf O O O O O O O O O O Hf O O O O O Hf O O Hf O O O Hf Ta O O Ta O Al O O Ta O O Ta O O O O Ta O O O O Ta O O Al O", "tags": "01111111100001010101110111110010001100111110011111000000000100001001011121112222112112211221212212122121211122121112112211112121121122212122222111111111111111111111111111", "positions_angstrom": [[6.223, 4.49, 6.812], [6.879, 4.343, 9.786], [9.238, 1.665, 10.102], [3.376, 0.892, 12.937], [9.272, 6.588, 12.446], [1.827, 4.64, 11.285], [1.075, 4.725, 9.801], [9.75, 5.156, 13.072], [0.626, 4.663, 12.364], [4.187, 0.811, 6.162], [7.568, 8.087, 6.264], [6.368, 3.982, 8.34], [7.666, 4.291, 6.065], [3.9, 6.971, 12.173], [9.73, 7.758, 7.745], [6.493, 1.216, 15.285], [4.166, 2.169, 8.356], [1.244, 0.067, 15.637], [9.373, 4.705, 7.999], [1.756, 1.611, 15.867], [7.182, 1.76, 13.861], [2.723, 9.901, 12.914], [4.89, 8.663, 6.617], [1.857, 9.858, 14.287], [8.823, 8.104, 12.131], [7.16, 5.849, 10.09], [7.469, 8.129, 11.208], [0.059, 0.78, 10.382], [3.679, 10.112, 8.456], [10.27, 10.38, 7.472], [7.621, 0.333, 9.238], [9.988, 9.17, 8.486], [6.169, 7.696, 7.073], [6.127, 0.39, 8.637], [6.462, 7.335, 10.241], [3.78, 2.081, 11.888], [9.416, 6.224, 5.715], [9.2, 7.764, 6.21], [9.488, 3.262, 10.212], [2.64, 3.195, 11.418], [3.526, 8.491, 12.711], [10.05, 8.819, 11.34], [0.649, 9.759, 10.615], [8.571, 9.499, 9.163], [10.389, 3.931, 9.012], [7.944, 0.885, 10.79], [8.545, 1.524, 8.592], [6.754, 3.365, 10.955], [2.751, 5.992, 11.48], [8.523, 8.921, 13.489], [9.216, 4.729, 6.369], [3.746, 9.859, 6.835], [6.428, 7.874, 8.696], [5.076, 3.48, 6.207], [2.205, 9.547, 6.295], [0.645, 10.102, 6.139], [0.906, 2.618, 6.47], [0.977, 9.071, 9.106], [0.717, 1.18, 5.667], [4.936, 2.935, 12.572], [3.995, 2.358, 6.736], [5.842, 6.102, 6.774], [2.51, 2.918, 6.344], [4.596, 0.791, 9.118], [4.369, 1.145, 10.654], [0.59, 2.769, 8.09], [10.373, 3.712, 5.793], [1.911, 9.927, 11.52], [10.183, 8.895, 5.444], [5.022, 7.178, 10.957], [6.624, 10.05, 15.169], [4.407, 6.22, 13.485], [9.801, 4.582, 22.734], [9.877, 8.714, 18.832], [8.117, 4.662, 19.106], [7.976, 3.211, 20.669], [1.052, 0.446, 23.027], [6.3, 8.355, 24.124], [2.796, 3.108, 24.126], [6.3, 9.829, 22.734], [9.781, 3.467, 18.988], [9.78, 2.094, 20.455], [6.3, 1.856, 22.541], [1.021, 0.68, 20.866], [4.557, 5.924, 20.86], [4.548, 1.812, 24.499], [1.05, 1.817, 24.499], [4.535, 0.727, 20.893], [6.318, 2.007, 20.39], [9.8, 3.11, 24.126], [2.802, 9.832, 22.74], [9.823, 7.352, 20.376], [6.297, 3.107, 24.126], [1.143, 6.921, 16.804], [1.05, 7.065, 24.5], [9.803, 8.359, 24.128], [4.494, 9.906, 19.204], [2.801, 1.859, 22.541], [7.933, 8.482, 20.396], [4.55, 0.445, 23.026], [4.548, 5.693, 23.019], [8.219, 9.991, 19.072], [6.303, 7.105, 22.537], [2.872, 5.586, 18.958], [8.046, 1.812, 24.497], [1.046, 9.878, 19.192], [8.528, 5.06, 17.089], [2.733, 2.015, 20.407], [8.051, 7.062, 24.493], [1.05, 5.698, 23.023], [6.253, 7.283, 20.422], [1.046, 4.259, 24.552], [9.952, 6.009, 18.853], [4.485, 3.2, 20.39], [4.14, 3.055, 17.63], [4.549, 4.253, 24.547], [0.979, 4.579, 19.268], [1.062, 5.961, 20.87], [9.806, 1.861, 22.542], [2.801, 8.357, 24.126], [1.121, 8.46, 20.643], [6.308, 0.436, 19.049], [8.156, 5.969, 20.831], [8.102, 0.696, 20.852], [8.049, 4.254, 24.548], [6.464, 3.276, 18.676], [9.803, 9.831, 22.739], [5.822, 8.283, 18.519], [1.066, 3.248, 20.833], [6.299, 4.579, 22.734], [2.829, 7.165, 20.412], [7.728, 9.261, 17.139], [4.552, 7.06, 24.493], [2.799, 7.108, 22.539], [9.811, 7.111, 22.54], [2.794, 0.505, 19.038], [8.049, 5.694, 23.022], [2.795, 8.407, 18.743], [2.797, 4.581, 22.737], [8.05, 0.443, 23.026], [4.552, 9.502, 24.551], [8.049, 9.503, 24.552], [1.052, 9.507, 24.556], [4.715, 4.644, 19.011], [6.748, 3.38, 13.05], [0.894, 4.351, 16.966], [5.099, 1.987, 15.497], [2.457, 3.224, 16.679], [9.318, 7.606, 15.791], [5.848, 2.925, 16.934], [4.0, 7.392, 16.331], [4.524, 8.463, 20.664], [5.785, 8.672, 16.659], [6.275, 7.229, 15.477], [3.268, 4.567, 15.589], [8.652, 9.222, 15.372], [5.582, 4.778, 16.782], [6.355, 5.82, 19.058], [9.865, 0.698, 18.912], [4.504, 9.939, 17.045], [4.904, 5.787, 15.339], [10.085, 10.432, 15.478], [6.224, 4.593, 14.293], [2.027, 2.934, 18.606], [7.284, 1.85, 16.545], [10.109, 5.834, 16.455], [1.594, 9.623, 16.902], [10.088, 5.289, 14.642], [2.46, 8.0, 17.037], [8.536, 4.108, 12.834]]}, "structure_after_r2SCAN": {"cell_angstrom": [10.5, 10.5, 30.0], "elements": "Si Si Si O O Si O Si O O O O O Si O Si O Si O O O Si O O Si O O O O O Si Si Si O Si Si O Si O O O O Si O Si O O O O O Si Si O O O Si Si O O O Si O O Si O O O O O O O O O O Hf O Hf Hf Hf O O Hf O O O O O O Hf Hf O Hf Hf O O Hf Hf O O Hf Hf Hf O O O Hf O Hf O Hf Hf O O O O O Hf O O Hf O O O O O O O O O O Hf O O O O O Hf O O Hf O O O Hf Ta O O Ta O Al O O Ta O O Ta O O O O Ta O O O O Ta O O Al O", "tags": "01111111100001010101110111110010001100111110011111000000000100001001011121112222112112211221212212122121211122121112112211112121121122212122222111111111111111111111111111", "positions_angstrom": [[6.223, 4.49, 6.812], [6.951, 4.334, 9.759], [9.255, 1.645, 10.101], [3.448, 0.786, 12.922], [9.357, 6.457, 12.359], [1.897, 4.554, 11.252], [1.113, 4.68, 9.779], [9.826, 5.035, 13.027], [0.71, 4.556, 12.326], [4.187, 0.811, 6.162], [7.568, 8.087, 6.264], [6.368, 3.982, 8.34], [7.666, 4.291, 6.065], [3.998, 6.846, 12.119], [9.73, 7.758, 7.745], [6.69, 1.041, 15.175], [4.166, 2.169, 8.356], [1.41, -0.128, 15.584], [9.373, 4.705, 7.999], [1.952, 1.402, 15.758], [7.345, 1.574, 13.732], [2.822, 9.784, 12.852], [4.89, 8.663, 6.617], [1.998, 9.648, 14.232], [8.91, 7.984, 12.106], [7.333, 5.83, 9.974], [7.548, 8.058, 11.196], [0.066, 0.755, 10.404], [3.679, 10.112, 8.456], [10.27, 10.38, 7.472], [7.621, 0.336, 9.238], [9.988, 9.17, 8.486], [6.169, 7.696, 7.073], [6.127, 0.39, 8.637], [6.56, 7.269, 10.213], [3.834, 2.004, 11.902], [9.416, 6.224, 5.715], [9.2, 7.764, 6.21], [9.492, 3.246, 10.192], [2.706, 3.111, 11.393], [3.624, 8.392, 12.555], [10.102, 8.743, 11.306], [0.674, 9.731, 10.622], [8.571, 9.499, 9.163], [10.389, 3.931, 9.012], [7.943, 0.893, 10.781], [8.563, 1.51, 8.584], [6.774, 3.36, 10.919], [2.839, 5.889, 11.416], [8.656, 8.776, 13.472], [9.216, 4.729, 6.369], [3.746, 9.859, 6.835], [6.428, 7.874, 8.696], [5.076, 3.48, 6.207], [2.205, 9.547, 6.295], [0.645, 10.102, 6.139], [0.906, 2.618, 6.47], [0.977, 9.071, 9.106], [0.717, 1.18, 5.667], [5.016, 2.824, 12.566], [3.995, 2.358, 6.736], [5.842, 6.102, 6.774], [2.51, 2.918, 6.344], [4.596, 0.791, 9.118], [4.404, 1.086, 10.652], [0.59, 2.769, 8.09], [10.373, 3.712, 5.793], [1.954, 9.889, 11.497], [10.183, 8.895, 5.444], [5.138, 6.998, 10.914], [6.798, 9.879, 15.109], [4.494, 6.113, 13.435], [10.016, 4.285, 22.64], [10.074, 8.464, 18.774], [8.306, 4.392, 19.016], [8.169, 2.923, 20.563], [1.268, 0.15, 22.933], [6.516, 8.059, 24.03], [3.012, 2.812, 24.032], [6.516, 9.533, 22.64], [9.987, 3.232, 18.917], [9.988, 1.832, 20.368], [6.516, 1.56, 22.447], [1.226, 0.407, 20.778], [4.759, 5.641, 20.764], [4.764, 1.516, 24.405], [1.266, 1.521, 24.405], [4.747, 0.446, 20.8], [6.512, 1.738, 20.297], [10.016, 2.814, 24.032], [3.018, 9.535, 22.646], [10.037, 7.073, 20.289], [6.513, 2.811, 24.031], [1.368, 6.715, 16.679], [1.266, 6.769, 24.405], [10.019, 8.063, 24.034], [4.692, 9.646, 19.125], [3.016, 1.563, 22.446], [8.132, 8.197, 20.32], [4.766, 0.149, 22.931], [4.764, 5.397, 22.925], [8.428, 9.728, 19.027], [6.519, 6.809, 22.443], [3.074, 5.344, 18.851], [8.262, 1.516, 24.403], [1.246, 9.622, 19.124], [8.714, 4.86, 17.028], [2.938, 1.748, 20.327], [8.267, 6.766, 24.398], [1.265, 5.402, 22.929], [6.453, 7.024, 20.341], [1.262, 3.963, 24.458], [10.226, 5.792, 18.709], [4.683, 2.92, 20.281], [4.343, 2.849, 17.516], [4.765, 3.957, 24.453], [1.187, 4.316, 19.175], [1.268, 5.679, 20.777], [10.022, 1.565, 22.448], [3.017, 8.061, 24.032], [1.335, 8.185, 20.559], [6.511, 0.185, 18.957], [8.404, 5.678, 20.72], [8.314, 0.416, 20.767], [8.264, 3.958, 24.454], [6.648, 3.04, 18.572], [10.018, 9.535, 22.645], [6.032, 8.042, 18.418], [1.284, 2.973, 20.734], [6.515, 4.282, 22.64], [3.026, 6.897, 20.324], [7.907, 9.092, 17.077], [4.768, 6.764, 24.398], [3.015, 6.812, 22.445], [10.027, 6.815, 22.446], [2.999, 0.25, 18.961], [8.265, 5.397, 22.927], [2.993, 8.165, 18.661], [3.013, 4.285, 22.643], [8.266, 0.147, 22.932], [4.768, 9.206, 24.457], [8.265, 9.207, 24.457], [1.268, 9.211, 24.462], [4.912, 4.405, 18.942], [6.86, 3.221, 12.996], [1.089, 4.133, 16.87], [5.293, 1.81, 15.374], [2.662, 3.003, 16.59], [9.532, 7.45, 15.769], [6.046, 2.753, 16.818], [4.182, 7.204, 16.253], [4.731, 8.186, 20.574], [5.969, 8.489, 16.572], [6.445, 7.062, 15.372], [3.456, 4.378, 15.506], [8.842, 9.05, 15.351], [5.775, 4.604, 16.69], [6.556, 5.57, 18.984], [10.065, 0.448, 18.824], [4.658, 9.718, 16.962], [5.048, 5.619, 15.283], [10.258, 10.287, 15.427], [6.351, 4.457, 14.205], [2.233, 2.681, 18.495], [7.491, 1.713, 16.406], [10.305, 5.649, 16.424], [1.768, 9.418, 16.836], [10.18, 5.163, 14.584], [2.653, 7.81, 16.956], [8.641, 3.966, 12.756]]}, "run_times": ["melt and quench of 2 cells with the learned potential PET-MAD, 64 runs (170 atoms): 2,696 to 5,265 s each on 4 vCPUs (AMD EPYC, Intel Xeon).", "r²SCAN relaxation, 128 runs (170 atoms): 122 to 1,030 s each on 16 vCPUs (AMD EPYC, Intel Xeon).", "HSE06 single point, 4 runs (170 atoms): 577 to 1,175 s each on 16 vCPUs (Intel Xeon)."]}